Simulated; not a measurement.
{"series": "recombinative desorption, as the site changes (reaction: F* + H* → HF(g); crystal: Si; face: (001)-2×1; cover of the other sites: H; site's atoms: Ge and Ge)", "what_changes": "the site", "about": "These values are gathered from the members' own records, and the series may have further members that aren't given here. A pair of members is compared in the methods that have both. The methods disagree on it if two put it in opposite orders, each by more than any stated margin, and it's otherwise too close to tell if one is within that margin. Signs are counted likewise. A percentage is null where the mean size is within the margin. Agreement between methods doesn't show that they're right.", "quantities": [{"quantity": "the barrier from the lowest earlier minimum on the surface to the saddle, in eV", "methods_and_checks": ["Plane-wave PAW DFT on slabs in the DFT code, with no zero-point terms. A learned potential proposed the structures, r²SCAN+rVV10 converged them, and any other method is a single point on those. This sort of step missed our check against measurements. Against 6 measured barriers to the desorption of H₂ from Si, Ge and diamond, and of HCl and HBr from Ge, with zero-point terms added and the lowest of our mechanisms for each, r²SCAN+rVV10 was off by 0.33 eV on average (15% of their mean size), and too high in 4. On the same structures the error was 0.34 eV (15%) in HSE06-D3(BJ), 0.43 eV (19%) in rev-vdW-DF2, 0.49 eV (21%) in RPBE. Of 8 differences over 0.3 eV between those cases, r²SCAN+rVV10 had the right sign in 8, and was off by 0.63 eV (39%) on average. Most of the references rest on desorption peaks with an assumed prefactor, and are uncertain by about 15%. The largest misses, on diamond, are each for one mechanism. RPBE has no dispersion term, so can put a state that dispersion binds, as it does a large adsorbed molecule, far too high. The methods' agreement is therefore also counted without it. A value “on a cluster” is a hybrid's on the slab, corrected to the named method on a cluster that is cut from it, and so isn't independent of that hybrid's."], "members": [{"member": "at neighbouring atoms of two dimers in one row (Ge–F and Ge–H)", "note": "Its own record lists a doubt.", "r²SCAN+rVV10": 1.87, "CCSD(T) on a cluster": 2.1, "HSE06-D3(BJ)": 1.92, "rev-vdW-DF2": 1.63, "RPBE": 1.71, "ωB97M-V on a cluster": 2.04}, {"member": "at the two atoms of one dimer (Ge–F and Ge–H)", "r²SCAN+rVV10": 1.83, "CCSD(T) on a cluster": 2.03, "HSE06-D3(BJ)": 1.87, "rev-vdW-DF2": 1.61, "RPBE": 1.68, "ωB97M-V": 2.01}], "agreement": {"margin": 0.03, "all methods but CCSD(T) on a cluster and RPBE and ωB97M-V on a cluster": {"on_each_member's_sign": {"agree": 2, "disagree": 0}, "on_each_pair's_order": {"agree": 0, "disagree": 0, "too_close_to_tell": 1}}, "all methods": {"on_each_member's_sign": {"agree": 2, "disagree": 0}, "on_each_pair's_order": {"agree": 0, "disagree": 0, "too_close_to_tell": 1}}, "HSE06-D3(BJ) against r²SCAN+rVV10": {"on_each_member's_sign": {"agree": 2, "disagree": 0}, "on_each_pair's_order": {"agree": 1, "disagree": 0}, "mean_difference": 0.045, "mean_absolute_difference_as_percent_of_the_mean_size": 2.4, "mean_absolute_difference_in_changes_between_members_as_percent_of_their_mean_size": 25.0}, "rev-vdW-DF2 against r²SCAN+rVV10": {"on_each_member's_sign": {"agree": 2, "disagree": 0}, "on_each_pair's_order": {"agree": 0, "disagree": 0, "too_close_to_tell": 1}, "mean_difference": -0.23, "mean_absolute_difference_as_percent_of_the_mean_size": 12.4, "mean_absolute_difference_in_changes_between_members_as_percent_of_their_mean_size": 50.0}, "CCSD(T) on a cluster against r²SCAN+rVV10": {"on_each_member's_sign": {"agree": 2, "disagree": 0}, "on_each_pair's_order": {"agree": 1, "disagree": 0}, "mean_difference": 0.215, "mean_absolute_difference_as_percent_of_the_mean_size": 11.6, "mean_absolute_difference_in_changes_between_members_as_percent_of_their_mean_size": 75.0}, "RPBE against r²SCAN+rVV10": {"on_each_member's_sign": {"agree": 2, "disagree": 0}, "on_each_pair's_order": {"agree": 0, "disagree": 0, "too_close_to_tell": 1}, "mean_difference": -0.155, "mean_absolute_difference_as_percent_of_the_mean_size": 8.4, "mean_absolute_difference_in_changes_between_members_as_percent_of_their_mean_size": 25.0}}}, {"quantity": "the largest rise on the whole way from the reactants to the products, any desorption included, in eV", "methods_and_checks": ["Plane-wave PAW DFT on slabs in the DFT code, with no zero-point terms. A learned potential proposed the structures, r²SCAN+rVV10 converged them, and any other method is a single point on those. This sort of step missed our check against measurements. Against 6 measured barriers to the desorption of H₂ from Si, Ge and diamond, and of HCl and HBr from Ge, with zero-point terms added and the lowest of our mechanisms for each, r²SCAN+rVV10 was off by 0.33 eV on average (15% of their mean size), and too high in 4. On the same structures the error was 0.34 eV (15%) in HSE06-D3(BJ), 0.43 eV (19%) in rev-vdW-DF2, 0.49 eV (21%) in RPBE. Of 8 differences over 0.3 eV between those cases, r²SCAN+rVV10 had the right sign in 8, and was off by 0.63 eV (39%) on average. Most of the references rest on desorption peaks with an assumed prefactor, and are uncertain by about 15%. The largest misses, on diamond, are each for one mechanism. RPBE has no dispersion term, so can put a state that dispersion binds, as it does a large adsorbed molecule, far too high. The methods' agreement is therefore also counted without it. A value “on a cluster” is a hybrid's on the slab, corrected to the named method on a cluster that is cut from it, and so isn't independent of that hybrid's."], "members": [{"member": "at neighbouring atoms of two dimers in one row (Ge–F and Ge–H)", "note": "Its own record lists a doubt.", "r²SCAN+rVV10": 2.06, "HSE06-D3(BJ)": 1.94, "rev-vdW-DF2": 1.89, "RPBE": 1.71}, {"member": "at the two atoms of one dimer (Ge–F and Ge–H)", "r²SCAN+rVV10": 1.89, "CCSD(T) on a cluster": 2.03, "HSE06-D3(BJ)": 1.87, "rev-vdW-DF2": 1.61, "RPBE": 1.68, "ωB97M-V": 2.01}], "agreement": {"margin": 0.03, "all methods but RPBE and CCSD(T) on a cluster": {"on_each_member's_sign": {"agree": 2, "disagree": 0}, "on_each_pair's_order": {"agree": 1, "disagree": 0}}, "all methods": {"on_each_member's_sign": {"agree": 2, "disagree": 0}, "on_each_pair's_order": {"agree": 0, "disagree": 0, "too_close_to_tell": 1}}, "HSE06-D3(BJ) against r²SCAN+rVV10": {"on_each_member's_sign": {"agree": 2, "disagree": 0}, "on_each_pair's_order": {"agree": 1, "disagree": 0}, "mean_difference": -0.07, "mean_absolute_difference_as_percent_of_the_mean_size": 3.5, "mean_absolute_difference_in_changes_between_members_as_percent_of_their_mean_size": 58.8}, "rev-vdW-DF2 against r²SCAN+rVV10": {"on_each_member's_sign": {"agree": 2, "disagree": 0}, "on_each_pair's_order": {"agree": 1, "disagree": 0}, "mean_difference": -0.225, "mean_absolute_difference_as_percent_of_the_mean_size": 11.4, "mean_absolute_difference_in_changes_between_members_as_percent_of_their_mean_size": 64.7}, "RPBE against r²SCAN+rVV10": {"on_each_member's_sign": {"agree": 2, "disagree": 0}, "on_each_pair's_order": {"agree": 0, "disagree": 0, "too_close_to_tell": 1}, "mean_difference": -0.28, "mean_absolute_difference_as_percent_of_the_mean_size": 14.2, "mean_absolute_difference_in_changes_between_members_as_percent_of_their_mean_size": 82.4}}}, {"quantity": "the reaction energy, in eV", "methods_and_checks": ["Plane-wave PAW DFT on slabs in the DFT code, with no zero-point terms. A learned potential proposed the structures, r²SCAN+rVV10 converged them, and any other method is a single point on those. This sort of step missed our check against measurements. Against 6 measured barriers to the desorption of H₂ from Si, Ge and diamond, and of HCl and HBr from Ge, with zero-point terms added and the lowest of our mechanisms for each, r²SCAN+rVV10 was off by 0.33 eV on average (15% of their mean size), and too high in 4. On the same structures the error was 0.34 eV (15%) in HSE06-D3(BJ), 0.43 eV (19%) in rev-vdW-DF2, 0.49 eV (21%) in RPBE. Of 8 differences over 0.3 eV between those cases, r²SCAN+rVV10 had the right sign in 8, and was off by 0.63 eV (39%) on average. Most of the references rest on desorption peaks with an assumed prefactor, and are uncertain by about 15%. The largest misses, on diamond, are each for one mechanism. RPBE has no dispersion term, so can put a state that dispersion binds, as it does a large adsorbed molecule, far too high. The methods' agreement is therefore also counted without it. A value “on a cluster” is a hybrid's on the slab, corrected to the named method on a cluster that is cut from it, and so isn't independent of that hybrid's."], "members": [{"member": "at neighbouring atoms of two dimers in one row (Ge–F and Ge–H)", "note": "Its own record lists a doubt.", "r²SCAN+rVV10": 2.06, "HSE06-D3(BJ)": 1.94, "rev-vdW-DF2": 1.89, "RPBE": 1.67}, {"member": "at the two atoms of one dimer (Ge–F and Ge–H)", "r²SCAN+rVV10": 1.89, "CCSD(T) on a cluster": 1.79, "HSE06-D3(BJ)": 1.72, "rev-vdW-DF2": 1.54, "RPBE": 1.32, "ωB97M-V": 1.93}], "agreement": {"margin": 0.03, "all methods but RPBE and CCSD(T) on a cluster": {"on_each_member's_sign": {"agree": 2, "disagree": 0}, "on_each_pair's_order": {"agree": 1, "disagree": 0}}, "all methods": {"on_each_member's_sign": {"agree": 2, "disagree": 0}, "on_each_pair's_order": {"agree": 1, "disagree": 0}}, "HSE06-D3(BJ) against r²SCAN+rVV10": {"on_each_member's_sign": {"agree": 2, "disagree": 0}, "on_each_pair's_order": {"agree": 1, "disagree": 0}, "mean_difference": -0.145, "mean_absolute_difference_as_percent_of_the_mean_size": 7.3, "mean_absolute_difference_in_changes_between_members_as_percent_of_their_mean_size": 29.4}, "rev-vdW-DF2 against r²SCAN+rVV10": {"on_each_member's_sign": {"agree": 2, "disagree": 0}, "on_each_pair's_order": {"agree": 1, "disagree": 0}, "mean_difference": -0.26, "mean_absolute_difference_as_percent_of_the_mean_size": 13.2, "mean_absolute_difference_in_changes_between_members_as_percent_of_their_mean_size": 105.9}, "RPBE against r²SCAN+rVV10": {"on_each_member's_sign": {"agree": 2, "disagree": 0}, "on_each_pair's_order": {"agree": 1, "disagree": 0}, "mean_difference": -0.48, "mean_absolute_difference_as_percent_of_the_mean_size": 24.3, "mean_absolute_difference_in_changes_between_members_as_percent_of_their_mean_size": 105.9}}}]}